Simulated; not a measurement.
{"formula": "Tl3SrNi2F9", "space_group": "P-3m1", "property": "relaxed structure and formation energy", "method": {"name": "r²SCAN+U (U = 2.4 eV on Ni)", "program": "our DFT code", "known_error": "On oxides and halides with a U in our tests, it missed measured formation enthalpies by 0.03 eV per atom and volumes by 1% on average. Its competing phases and elements may have used any of our builds. Put on one zero, their energies agreed within 0.13 meV per atom in nine of ten, but about one magnetic run in fifty ended in another state."}, "notes": ["A learned potential took the relaxation's first steps, and DFT finished it. No distortion of lower symmetry was looked for, except any that an order of spins or orbitals brings, so the crystal may be unstable against one.", "The values with spin–orbit coupling rest on a further run, with no atom moved and the spins started along c. All the others leave it out. In our tests on six compounds, our DFT code and VASP differed by 0.01 eV per atom on average in the coupling's effect on the formation energy.", "The hull is built from a list of measured and predicted phases of these elements, in the same method. Most of those were relaxed by a learned potential and then loosely by DFT, which in a few left the potential's cell as it was.", "The energies of the metals with a U, and of O₂, F₂ and Cl₂, each have a shift that is fitted to measured formation enthalpies.", "In our tests on fluorides of Cr and Co, the method favoured the metal's higher valence by about 0.2 eV per metal atom, which bears on the energy above the hull.", "A label such as Tl1 counts that element's sites, in the structure's order.", "Our list of phases has no other structure of this formula, so none was compared.", "In our tests on five chlorides and bromides, the gap in r²SCAN with a U was up to 1.5 eV too narrow. We have tested no fluoride, whose gap may be several eV too narrow.", "With spin–orbit coupling a gap in r²SCAN+U is usually too narrow, so it needn't be nearer the real one than the gap without.", "r²SCAN+U can choose the wrong magnetic order, or give one to a crystal that really has none."], "values": {"formation_energy_eV_per_atom": -2.528, "energy_above_hull_meV_per_atom": 32, "band_gap_eV": 4.28, "gap_is_direct": false, "least_direct_gap_eV": 4.33, "density_g_per_cm3": 6.94, "volume_Å3_per_atom": 15.77, "magnetic_order": "antiferromagnetic", "kind_of_order_is_decided_in_this_method": true, "net_moment_μB_per_formula_unit": 0.0, "formation_energy_with_spin_orbit_eV_per_atom": -2.488, "band_gap_with_spin_orbit_eV": 4.09, "dimensions_of_bonding": 3, "is_polar": false, "nearest_neighbours_Å": {"Ni–F": 1.98, "Sr–F": 2.38, "Tl–F": 2.82}, "neighbours": {"Tl1": "12 F (6 at 2.94 and 6 at 2.98 Å) [TlF₁₂ cuboctahedron]", "Tl2": "9 F (3 at 2.82 and 6 at 2.99 Å) [3 more F at 3.53 Å]", "Sr": "6 F at 2.38 Å [SrF₆ octahedron, angles 83 to 97°]", "Ni": "6 F (3 at 1.98 and 3 at 2.09 Å) [NiF₆ octahedron]", "F1": "2 Ni at 2.09 Å (180° apart) and 4 Tl (2 at 2.82 and 2 at 2.98 Å)", "F2": "1 Ni at 1.98 Å, 1 Sr at 2.38 Å and 3 Tl (1 at 2.94 and 2 at 2.99 Å)"}, "shortest_distances_of_other_pairs_Å": {"Tl–Ni": 3.42, "Tl–Sr": 3.8}, "lowest_mixture_of_other_formulas": [{"formula": "Tl2NiF4", "space_group": "I4/mmm", "share_of_atoms": 0.467, "formation_energy_eV_per_atom": -2.107, "structure_is_from": "the Materials Project"}, {"formula": "TlNiF3", "space_group": "Pm-3m", "share_of_atoms": 0.333, "formation_energy_eV_per_atom": -2.176, "structure_is_from": "the Materials Project"}, {"formula": "SrF2", "space_group": "Fm-3m", "share_of_atoms": 0.2, "formation_energy_eV_per_atom": -4.254, "structure_is_from": "the Materials Project"}], "energy_above_that_mixture_meV_per_atom": 32}, "structure": {"cell": {"a": 5.965, "c": 7.677}, "sites": [["Tl", "1a", 0, 0, 0], ["Tl", "2d", "1/3", "2/3", 0.2914], ["Sr", "1b", 0, 0, 0.5], ["Ni", "2d", "1/3", "2/3", 0.8465], ["F", "3e", 0.5, 0, 0], ["F", "6i", 0.1764, 0.8236, 0.6995]], "relaxed_in": "r²SCAN+U (U = 2.4 eV on Ni)", "before_relaxation": {"source": "a calculated one from the Alexandria database", "space_group": "P-3m1", "cell": {"a": 6.062, "c": 7.732}, "sites": [["Tl", "1a", 0, 0, 0], ["Tl", "2d", "1/3", "2/3", 0.2941], ["Sr", "1b", 0, 0, 0.5], ["Ni", "2d", "1/3", "2/3", 0.8448], ["F", "3e", 0.5, 0, 0], ["F", "6i", 0.1766, 0.8234, 0.6974]]}}, "notes_on_the_results": {"notes": ["Through its 12 F, Tl1 shares faces with 6 Tl, 2 Sr and 6 Ni, and corners with 6 Tl. Through its 9 F, Tl2 shares faces with 3 Tl and 4 Ni, edges with 3 Sr, and corners with 9 Tl. Through its 6 F, Sr shares faces with 2 Tl, edges with 6 Tl, and corners with 6 Ni. Through its 6 F, Ni shares faces with 7 Tl, and corners with 3 Sr and 3 Ni (Ni–F–Ni 180°).", "The formation energy is relative to hcp Tl, fcc Sr (ferromagnetic in r²SCAN, unlike the real metal; the moments lower that metal by about 8 meV per Sr atom), Ni's fitted energy and F₂'s fitted energy.", "Occupations of the d shells' natural orbitals, out of 1 for each spin, with U = 2.4 eV on Ni: Ni, majority 1.00 × 5 and minority 1.00 × 3, 0.10 × 2.", "The band gap is indirect, from H to L. The least direct gap lies at L."]}, "run_times": {"relaxation_and_ground_state": ["The learned potential PET-OMat, first guess at the structure, which DFT may not use (15 atoms): 7 s on 4 vCPUs (AMD EPYC).", "Our DFT code, r²SCAN+U single point, 7 runs: from 10 s (15 atoms, 36 k-points, light settings) to 34 s (30 atoms, 24 k-points, spin-polarised, light settings) on 4 vCPUs (Intel Xeon), summing to 2.3 min.", "Our DFT code, r²SCAN+U single point, 6 runs (spin-polarised): from 9 s (30 atoms, 18 k-points, light settings) to 19 s (15 atoms, 240 k-points) on 16 vCPUs (Intel Xeon), summing to 76 s.", "Our DFT code, r²SCAN+U relaxation (15 atoms, 36 k-points, spin-polarised, 6 steps): 10 s on 16 vCPUs (Intel Xeon).", "Our DFT code, r²SCAN+U single point with band energies, 2 runs (15 atoms, 240 k-points, spin-polarised): 8 s (bands at 16 k-points) and 11 s (bands at 40 k-points) on 16 vCPUs (AMD EPYC).", "Our DFT code, r²SCAN+U single point with band energies (15 atoms, 36 k-points, bands at 10 k-points, spin-polarised): 33 s on 4 vCPUs (Intel Xeon).", "Our DFT code, r²SCAN+U+SOC single point with band energies, 2 runs (15 atoms, 36 k-points): 21 s (bands at 10 k-points) and 31 s (with a search for the band edges over many further k-points) on 16 vCPUs (Intel Xeon).", "Together these used 54 vCPU-minutes."]}}